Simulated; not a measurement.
{"formula": "Ni6PdPt2", "space_group": "P4_2/mnm", "property": "magnetocrystalline anisotropy and orbital moments", "method": {"name": "r²SCAN with spin–orbit coupling, in the projected form, by second variation, summed by tetrahedra, without the spins' canting", "program": "dft", "known_error": "On 20 ferromagnetic metals in our tests, given their measured structures and orders, it had the measured easy direction for 16 and the anisotropy constant within a factor of two for 10, but another order can reverse its sign. r²SCAN has no unique form for spins that can tilt. On 60 random magnets with small cells, in the DFT code but with smearing, older PAW data and coarser k-meshes, the spin–orbit part in its multicollinear form, which we trust less, differed from the projected form's by a median of 21%, and had the other sign for 6."}, "notes": ["With so heavy an element, second variation can be a third off a self-consistent result.", "The anisotropy is for 0 K, and includes the dipolar energy. We haven't tested the orbital moments against measurements.", "An element's sites are numbered as they come in the structure.", "The remaining notes are on the crystal's structure and ground state.", "r²SCAN can give a metal moments that are too large, or that the real one lacks, and can choose the wrong order."], "structure": {"cell": {"a": 7.702, "c": 3.721}, "sites": [["Ni", "4f", 0.3348, 0.3348, 0], ["Ni", "8i", 0.0079, 0.342, 0], ["Pd", "2a", 0, 0, 0], ["Pt", "4g", 0.3216, 0.6784, 0]], "relaxed_in": "r²SCAN", "starting_structure": "a calculated one from the Alexandria database"}, "values": {"anisotropy_constant_MJ_per_m3": -1.49, "anisotropy_energy_meV_per_magnetic_atom": -0.17, "easy_plane_at_right_angles_to": "c", "direction_is_clear_of_the_k_point_error": true, "field_that_turns_it_out_of_the_plane_T": 6.0, "spin_magnetisation_T": 0.63, "orbital_moments_μB": {"spins along c": {"Ni1": 0.027, "Ni2": 0.044, "Pd": 0.015, "Pt": 0.112}, "spins along a": {"Ni1": 0.038, "Ni2": 0.044, "Pd": 0.01, "Pt": 0.108}}}, "ground_state": {"method": "r²SCAN", "program": "dft", "energy_above_hull_meV_per_atom": 20, "magnetic_order": "ferromagnetic"}, "notes_on_the_results": {"notes": ["Spin–orbit coupling is added to the collinear state by second variation. In r²SCAN the spin moments within atomic spheres are Ni1 0.87, Ni2 0.93, Pd 0.25, Pt 0.35 μB. The magnetic atoms are taken to be those of Ni1 and Ni2.", "The spins lie in the plane at right angles to c. Along c they cost 0.171 meV per magnetic atom more, so K = −1.49 MJ/m³, to within about 0.10 from the k-points and how they are summed.", "In meV per magnetic atom, the energy along a less that along c is made of −0.177 from spin–orbit coupling in second variation with smearing, +0.005 from removing the smearing and +0.000 from the dipolar fields between the atoms (without a sample's shape). Half the change in each element's spin–orbit energy is Ni +0.045, Pd +0.000, Pt −0.210. That splits what two elements cause together equally between them, and would add up to the first part if second order were exact.", "Orbital moments are means over a site's atoms, projected on orthogonalised (Löwdin) atomic orbitals, in second variation, and positive where parallel to the atom's spin.", "As a magnet it has no easy axis, and so no magnetic hardness.", "The dipolar part is summed over the spin density of the run without spin–orbit coupling. It leaves out each atom's field on itself, taking an atom to be all the points that lie nearest to it.", "In its projected form, r²SCAN sees the spin density only along the direction that is being tested, so a tilt of the spins away from that direction has no exchange field. Symmetry lets the spins cant when they lie along some of these directions. The projected form leaves out the energy of that canting, which can exceed the whole anisotropy, and reverse its sign.", "The finest k-mesh has 6,750 points. The directions' energies are summed on it by tetrahedra, which have no smearing but converge more slowly with the k-mesh. The density, the spin and orbital moments and the elements' shares have a Gaussian smearing of 0.1 eV. The PAW data and the cutoff, of 627 eV, are the defaults of the DFT code."]}, "run_times": {"this_property": ["r²SCAN single point (18 atoms, 250 k-points, spin-polarised): 35 s on 8 vCPUs (Intel Xeon).", "NumPy and SciPy, dipolar sum over the spin density: 6 s on 8 vCPUs (Intel Xeon).", "r²SCAN single point with force-theorem magnetic anisotropy, continued from the converged state, 2 runs (18 atoms, 250 k-points, spin-polarised): 5.2 min (2,000-point k-mesh for the non-self-consistent bands) and 13 min (6,750-point k-mesh for the non-self-consistent bands) on 8 vCPUs (Intel Xeon).", "Together these used 2.4 vCPU-hours."]}}